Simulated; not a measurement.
{"title": "Ca dissolved in MoSi₂", "series": ["Ca in silicides, on a metal's site", "Ca in silicides, on a non-metal's site", "Guests in MoSi₂, on the Mo site", "Guests in MoSi₂, on the Si site"], "method": "Plane-wave PAW DFT in our DFT code, in a neutral periodic cell of the ideal crystal, of fixed size, at 0 K, with no zero-point energy or spin–orbit coupling. The learned potential PET-OMat-S 1.0 proposed starting structures, and gives none of the values. r²SCAN relaxed them with quicker settings: a 2×2×2 k-mesh, a smearing of 0.2 eV, coarser grids, larger cores for a host's late metals, and plane waves that fade out around 390 eV. r²SCAN's energies are single points at those structures, on a 5×5×5 mesh (interpolated from a coarser one) with that cutoff at 450 eV and a search for lower electronic and magnetic states, and are extrapolated from a smearing of 0.1 eV to none. PBEsol, RPBE and optB86b-vdW gave single points on the coarse mesh, with spin only where r²SCAN has moments and with those structures stretched to each one's own lattice, and take r²SCAN's correction for the mesh.", "definitions": "A solution energy is that of putting one guest atom in the crystal, and is positive where that costs energy. The guest comes from face-centred cubic Ca. A removed host atom goes to a reservoir at either of two limits. Each is where the host meets that pure element (body-centred cubic Mo; diamond-cubic Si) or, if that comes first, where the other element's vacancies cost nothing. Each method has its own limits, which are named as in r²SCAN. These are outer bounds, which ignore antisites, the host's other compounds and any that the guest would form. A relaxation volume is by how much the defect would swell the crystal at a fixed shape (which the bulk modulus also assumes), from the cell's pressure. The strain energy is roughly what that swelling would take off the solution energy, and hasn't been taken off. A route's highest saddle includes the making of any vacancy, and so is its activation energy in equilibrium, along its easiest direction. Routes and sites that aren't listed aren't compared, and may be lower.", "known_errors": "These solution energies haven't been checked against measurements. In compounds, activation energies were on average 51% off the measured ones, and 9 of 10 were too high. That misses our mark for the values. In tests, a final mesh 1.6 times as dense moved 9 solution energies by 0.03 eV on average (0.9% of their size, and 0.06 eV at most). Cells of twice the size moved 15 solution energies by 0.05 eV on average (1.4% of their size, and 0.19 eV at most). VASP in our DFT code's place moved 9 solution energies by 0.01 eV on average (0.3% of their size, and 0.03 eV at most).", "doubts": ["Some of these results are doubtful; see the notes after them."], "host": {"name": "MoSi₂", "structure": "tetragonal MoSi₂ type", "space_group": "I4/mmm (139)", "r²SCAN lattice constants, Å": [3.202, 3.202, 7.819], "r²SCAN bulk modulus, GPa": 219, "supercell": "192 sites, at least 15.01 Å from their images", "formation energy, eV per atom": {"r²SCAN": -0.47, "PBEsol": -0.6, "RPBE": -0.46, "optB86b-vdW": -0.46}, "r²SCAN mean Bader charges, e": {"Mo": 0.15, "Si": -0.08}, "r²SCAN chemical potentials, in eV from the pure elements'": {"Mo-rich": {"Mo": 0.0, "Si": -0.71}, "Si-rich": {"Mo": -1.41, "Si": 0.0}}}, "sites": {"on the Mo site": {"solution energy, eV": {"against pure Mo": {"r²SCAN": 4.85, "PBEsol": 4.36, "RPBE": 4.46, "optB86b-vdW": 4.04}, "Mo-rich": {"r²SCAN": 4.85, "PBEsol": 4.36, "RPBE": 4.46, "optB86b-vdW": 4.04}, "Si-rich": {"r²SCAN": 3.44, "PBEsol": 2.56, "RPBE": 3.08, "optB86b-vdW": 2.66}}, "agreement": "r²SCAN, PBEsol, RPBE and optB86b-vdW put its value against pure Mo from 4.04 to 4.85 eV, a spread of 17% of r²SCAN's value.", "in r²SCAN": {"guest's nearest atoms' distances, Å": {"Si": [2.71, 2.71, 2.73, 2.73, 2.73, 2.73, 2.73, 2.73, 2.73, 2.73], "Mo": [3.2, 3.2, 3.2, 3.2]}, "guest's Bader charge, e": 1.1, "guest's Bader volume, Å³": 10.2, "guest's moment, μB": 0.0, "relaxation volume, Å³": 13.4, "those distances in the perfect crystal, Å": {"Si": [2.6, 2.6, 2.6, 2.6, 2.6, 2.6, 2.6, 2.6, 2.62, 2.62], "Mo": [3.2, 3.2, 3.2, 3.2]}, "guest's distance from the site, Å": 0.0, "largest move of a host atom, Å": 0.13, "strain energy of the fixed cell, eV": 0.05, "atoms around the guest (x y z from it, Å)": "Si 0.00 0.00 2.71; Si 0.00 0.00 -2.71; Si -1.69 -1.69 1.32; Si -1.69 -1.69 -1.32; Si -1.69 1.69 1.32; Si -1.69 1.69 -1.32; Si 1.69 -1.69 -1.32; Si 1.69 -1.69 1.32; Si 1.69 1.69 -1.32; Si 1.69 1.69 1.32; Mo -3.20 0.00 0.00; Mo 0.00 -3.20 0.00; Mo 0.00 3.20 0.00; Mo 3.20 0.00 0.00"}}, "on the Si site": {"solution energy, eV": {"against pure Si": {"r²SCAN": 3.63, "PBEsol": 3.64, "RPBE": 3.57, "optB86b-vdW": 3.14}, "Mo-rich": {"r²SCAN": 2.93, "PBEsol": 2.74, "RPBE": 2.88, "optB86b-vdW": 2.45}, "Si-rich": {"r²SCAN": 3.63, "PBEsol": 3.64, "RPBE": 3.57, "optB86b-vdW": 3.14}}, "agreement": "r²SCAN, PBEsol, RPBE and optB86b-vdW put its value against pure Si from 3.14 to 3.64 eV, a spread of 14% of r²SCAN's value.", "in r²SCAN": {"guest's nearest atoms' distances, Å": {"Mo": [2.69, 2.78, 2.78, 2.78, 2.78], "Si": [2.71, 2.71, 2.71, 2.71, 2.72, 3.15, 3.15, 3.15, 3.15]}, "guest's Bader charge, e": 1.1, "guest's Bader volume, Å³": 10.1, "guest's moment, μB": 0.0, "relaxation volume, Å³": 13.3, "those distances in the perfect crystal, Å": {"Si": [2.58, 2.63, 2.63, 2.63, 2.63, 3.2, 3.2, 3.2, 3.2], "Mo": [2.6, 2.6, 2.6, 2.6, 2.62]}, "guest's distance from the site, Å": 0.1, "largest move of a host atom, Å": 0.17, "strain energy of the fixed cell, eV": 0.05, "atoms around the guest (x y z from it, Å)": "Mo 0.00 0.00 2.69; Si 1.68 -1.68 1.29; Si 1.68 1.68 1.29; Si -1.68 -1.68 1.29; Si -1.68 1.68 1.29; Si 0.00 0.00 -2.72; Mo 1.67 -1.67 -1.47; Mo 1.67 1.67 -1.47; Mo -1.67 -1.67 -1.47; Mo -1.67 1.67 -1.47; Si 3.15 0.00 -0.12; Si 0.00 -3.15 -0.12; Si 0.00 3.15 -0.12; Si -3.15 0.00 -0.12"}}}, "notes_on_the_results": {"doubts": ["The route by Si vacancies has doubts, which its own record lists."]}, "run_times": ["r²SCAN relaxation of the perfect supercell, in our DFT code (192 atoms): 129 s on 16 vCPUs (AMD EPYC).", "r²SCAN single points at the full cutoff, on the fine mesh with a search for lower electronic states, and on the coarse mesh, in our DFT code (192 atoms): 718 s on 32 vCPUs (AMD EPYC).", "single points in PBEsol, RPBE, optB86b-vdW, in our DFT code (192 atoms): 216 s on 8 vCPUs (AMD EPYC).", "relaxations of a reference crystal or molecule in each functional, in our DFT code, 8 runs (1 to 8 atoms): 5 to 59 s each on 8 vCPUs (AMD EPYC, Intel Xeon 6975P-C).", "a search for single sites' forms with the learned potential PET-OMat-S 1.0, which only proposes structures, 2 runs (192 atoms): 48 to 79 s each on 4 vCPUs (AMD EPYC, Intel Xeon).", "r²SCAN relaxations of one site, in our DFT code, 2 runs (192 atoms): 204 to 221 s each on 8 vCPUs (Intel Xeon 6975P-C).", "r²SCAN single points at the full cutoff, on the fine mesh with a search for lower electronic states, and on the coarse mesh, in our DFT code, 2 runs (192 atoms): 49 to 56 s each on one H100.", "single points in PBEsol, RPBE, optB86b-vdW, in our DFT code, 2 runs (192 atoms): 12 to 15 s each on one H100."]}